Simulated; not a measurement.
{"formula": "WCo2Rh", "space_group": "Cmcm", "property": "magnetic ground state among collinear orders", "method": {"name": "r²SCAN", "program": "dft", "known_error": "On metals of V to Ni other than oxides and halides in our tests, it told rightly whether a magnet has a net moment or is an antiferromagnet in 82 of 96, made strong magnets' net moments 14% too large on average, and gave moments to 13 of 22 that have no magnetic order. Its competing phases and elements may have used any of our builds. Put on one zero, their energies agreed within 0.13 meV per atom in nine of ten, but about one magnetic run in fifty ended in another state."}, "notes": ["The moments are spins alone, and a site's is that within a sphere whose radius is about 0.4 of its atom's shortest bond.", "The values with spin–orbit coupling rest on a further run, with no atom moved and the spins started along c. All the others leave it out.", "r²SCAN puts the magnetic metals Cr, Fe and Co too low in energy beside many of their compounds, so one that has been made can seem unstable, most of all where that element is among its competing phases.", "Plain r²SCAN's moments in the antiferromagnetic metals that we tested were about right where the measured ones are large, but 1 to 2 μB too high where those are about 2 μB or less. Plain r²SCAN also gives moments, small or large, to many metals that have no magnetic order."], "caution": "Some of these results are doubtful; see the notes after them.", "values": {"magnetic_order": "antiferromagnetic", "kind_of_order_is_decided_in_this_method": true, "net_moment_μB_per_formula_unit": 0.0, "site_moments_μB": {"W": [0.12, -0.12], "Co": [1.32, -1.32], "Rh": [0.1, -0.1]}, "with_spin_orbit": {"sizes_of_spin_moments_μB": {"Co": 1.32}}, "without_it_on_the_same_k_points": {"sizes_of_spin_moments_μB": {"Co": 1.32}}, "list_of_orders": [{"order": "the ground state's order (spins opposed in none of the Co–Co pairs at 2.53 Å, none at 2.58 Å, none at 2.68 Å, none at 3.69 Å and all at 3.73 Å)", "energy_meV_per_magnetic_atom": -17.9}, {"order": "parallel spins", "energy_meV_per_magnetic_atom": 0}, {"order": "spins opposed in none of the Co–Co pairs at 2.53 Å, all at 2.58 Å, none at 2.68 Å, none at 3.69 Å and half at 3.73 Å", "energy_meV_per_magnetic_atom": 0.1}, {"order": "spins opposed in none of the Co–Co pairs at 2.53 Å, none at 2.58 Å, all at 2.68 Å, all at 3.69 Å and half at 3.73 Å", "energy_meV_per_magnetic_atom": 8.3}, {"order": "spins opposed in all of the Co–Co pairs at 2.53 Å, none at 2.58 Å, none at 2.68 Å, all at 3.69 Å and none at 3.73 Å", "energy_meV_per_magnetic_atom": 46}]}, "structure": {"cell": {"a": 5.315, "b": 8.937, "c": 4.208}, "sites": [["W", "4c", 0, 0.1626, 0.25], ["Co", "8g", 0.2436, 0.9209, 0.25], ["Rh", "4c", 0, 0.6616, 0.25]], "relaxed_in": "r²SCAN", "starting_structure": "a calculated one from the Open Quantum Materials Database"}, "ground_state": {"method": "r²SCAN", "program": "dft", "energy_above_hull_meV_per_atom": 64}, "notes_on_the_results": {"notes": ["By their coarse meshes of k-points, the list's energies can be several meV off.", "Spins are parallel out to 3.62 Å, and opposed in half of the Co–Co pairs at 3.72 Å and in none at 4.21 Å. The spins form (010) layers 1.4 to 3.1 Å apart, two up and two down.", "This is the lowest state found from 17 collinear starts. The list's distances and energies, per Co, are from rougher runs with fewer k-points, on the structure relaxed from parallel spins. With the two compared states relaxed and with the full k-points, this state lies 21 meV per Co below parallel spins. The list leaves out further states, from +10.0 up."]}}